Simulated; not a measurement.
{"formula": "SrAg2MnV2O8", "space_group": "C2/c", "property": "band gap and magnetic moments under pressure", "method": {"name": "r²SCAN+U (U = 1.7 eV on Mn and 1 eV on V), from cells of slightly less and more volume with the shape and atoms relaxed, at 0 K", "program": "dft", "known_error": "In our tests of r²SCAN on nine mostly stiff crystals without moments, the gap's dE/d ln V was on average 1.0 eV from the measured one and its dE/dP 7 meV per GPa, though a soft crystal's error per GPa can be many times that, and those tests say nothing of a magnet's slopes."}, "notes": ["The remaining notes are on the crystal's structure and ground state.", "In our tests on oxides, the gap in r²SCAN with a U missed measured ones by 0.5 eV on average, and was about as often too wide as too narrow.", "r²SCAN+U can choose the wrong magnetic order, or give one to a crystal that really has none."], "caution": "The crystal's structure or ground state is in some doubt; see the notes after the results.", "structure": {"cell": {"a": 9.764, "b": 5.605, "c": 13.789, "beta": 90.55}, "sites": [["Ag", "8f", 0.1623, 0.4484, 0.0959], ["Sr", "4e", 0, 0.9169, 0.25], ["Mn", "4a", 0, 0, 0], ["V", "8f", 0.1735, 0.4607, 0.3696], ["O", "8f", 0.0724, 0.2088, 0.3812], ["O", "8f", 0.112, 0.308, 0.9401], ["O", "8f", 0.1589, 0.097, 0.5977], ["O", "8f", 0.1677, 0.4408, 0.7536]], "relaxed_in": "r²SCAN+U (U = 1.7 eV on Mn and 1 eV on V)", "starting_structure": "a measured one from the Crystallography Open Database"}, "values": {"gap_slope_with_pressure_meV_per_GPa": null, "gap_slope_with_log_volume_eV": null, "least_direct_gap_slope_with_log_volume_eV": null, "log_moment_slope_with_log_volume": null, "hydrostatic_bulk_modulus_GPa": null}, "ground_state": {"method": "r²SCAN+U", "program": "dft", "energy_above_hull_meV_per_atom": 23, "band_gap_eV": 1.99, "magnetic_order": "ferromagnetic", "kind_of_order_is_decided_in_this_method": false}, "notes_on_the_results": {"notes": ["Under pressure the cell's shape doesn't follow smoothly, so the numbers that follow may be far off, and don't count as results. With 2% less and more volume (steps of 0.02 in ln V), and the shape and atoms relaxed, in the same magnetic order, the pressure changes by +6.76 and −5.17 GPa, which is a bulk modulus of 298 GPa. Each 1% of volume changes a by −1.19%, b by 0.43% and c by 1.75%, and the angles too. The r²SCAN+U gap changes by +137 meV when squeezed and by +233 meV when stretched. Those make no single slope. The squeezed side alone gives a dE/d ln V of −6.85 eV and the stretched side 11.67, and neither counts as a result. The least direct gap changes by +105 meV when squeezed and by +160 meV when stretched. Those make no single slope. The squeezed side alone gives a dE/d ln V of −5.24 eV and the stretched side 8.02, and neither counts as a result. The integral of the spin density's size, which is 0.36 μB per atom, changes by +0.02% when squeezed and by −0.22% when stretched, so d ln m/d ln V is −0.06. The net moment doesn't change.", "The remaining notes are on the crystal's structure and ground state.", "The magnetic order is undecided, since the lowest states are too close to rank with confidence."]}, "run_times": {"this_property": ["r²SCAN+U relaxation in a fixed cell, 9 runs (28 atoms, 120 k-points, spin-polarised): from 72 s (4 steps) to 7.7 min (7 steps) on 16 vCPUs (AMD EPYC), summing to 33 min.", "r²SCAN+U single point with band energies, 3 runs (28 atoms, 120 k-points, spin-polarised): from 47 s (bands at 33 k-points) to 2.0 min (bands at 39 k-points) on 16 vCPUs (AMD EPYC), summing to 3.7 min.", "Together these used 9.7 vCPU-hours."]}}